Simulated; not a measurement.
{"formula": "Zn5Te4S", "space_group": "Imm2", "property": "effective masses", "method": {"name": "r²SCAN+rVV10 without spin–orbit coupling or phonons, as the bare bands' conductivity masses, averaged over each edge's carriers at 300 K", "program": "The DFT code and BoltzTraP2 26.3.1", "known_error": "In our tests against HSE06 with spin–orbit coupling, r²SCAN's mean masses were 8% off for the electrons of 12 semiconductors and 13% off for the holes of nine, which were mostly too light."}, "notes": ["A carrier's mass is the harmonic mean over directions.", "The distance to the next band is the least at one k-point, among the states within 0.1 eV of the edge.", "Spin–orbit coupling on its heavy atoms can change the masses markedly.", "Coordinates of k are in the reciprocal axes of the conventional cell.", "The remaining notes are on the crystal's structure and ground state.", "The gap in r²SCAN+rVV10 is typically 20 to 30% too narrow, by our tests.", "With spin–orbit coupling a gap in r²SCAN+rVV10 is usually too narrow, so it needn't be nearer the real one than the gap without."], "structure": {"cell": {"a": 4.204, "b": 21.063, "c": 5.909}, "sites": [["Zn", "2a", 0, 0, 0], ["Zn", "4d", 0, 0.2007, 0.0523], ["Zn", "4d", 0, 0.4112, 0.0538], ["Te", "4d", 0, 0.0953, 0.2894], ["Te", "4d", 0, 0.3047, 0.2916], ["S", "2b", 0, 0.5, 0.2929]], "relaxed_in": "r²SCAN+rVV10", "starting_structure": "a calculated one, made by putting other elements into a structure from the Materials Project or the Crystallography Open Database and relaxing it with the learned potential PET-OMat"}, "values": {"electron_mass_mₑ": 0.16, "electron_masses_by_direction_mₑ": {"along a": 0.15, "along c": 0.15, "along b": 0.16}, "electron_density_of_states_mass_mₑ": 0.15, "effective_density_of_conduction_states_at_300_K_per_cm3": 1.4e+18, "conduction_bottom_at": "Γ", "distance_to_the_next_conduction_band_eV": 1.05, "hole_mass_mₑ": 0.37, "hole_masses_by_direction_mₑ": {"along a": 0.15, "along c": 0.63, "along b": 23}, "hole_density_of_states_mass_mₑ": 0.91, "effective_density_of_valence_states_at_300_K_per_cm3": 2.2e+19, "valence_top_at": "zone-boundary point k = (0, 1, 0)", "distance_to_the_next_valence_band_eV": 0.22}, "ground_state": {"method": "r²SCAN+rVV10", "program": "dft", "energy_above_hull_meV_per_atom": 30, "magnetic_order": "none"}, "run_times": {"this_property": ["r²SCAN+rVV10 single point with band energies (10 atoms, 40 k-points, bands at 48 k-points): 41 s on 4 vCPUs (Intel Xeon).", "r²SCAN+rVV10 single point with band energies, 5 runs (10 atoms, 40 k-points): from 20 s (bands at 150 k-points) to 69 s (bands at 320 k-points) on 16 vCPUs, summing to 3.6 min.", "BoltzTraP2, band interpolation and Boltzmann transport (10 atoms, 5 bands, 520 irreducible k-points): 35 s on 4 vCPUs (AMD EPYC).", "Together these used 62 vCPU-minutes."]}}